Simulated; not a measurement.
{"formula": "Sr3Ti2VO9", "space_group": "C2/m", "property": "relaxed structure and formation energy", "method": {"name": "r²SCAN+U (U = 1.4 eV on Ti and 1 eV on V)", "program": "dft", "known_error": "On oxides and halides with a U in our tests, it missed measured formation enthalpies by 0.03 eV per atom and volumes by 1% on average. Its competing phases and elements may have used any of our builds. Put on one zero, their energies agreed within 0.13 meV per atom in nine of ten, but about one magnetic run in fifty ended in another state."}, "notes": ["The hull is built from a list of measured and predicted phases of these elements, in the same method. Most of those were relaxed by a learned potential and then loosely by DFT, which in a few left the potential's cell as it was.", "The energies of the metals with a U, and of O₂, F₂ and Cl₂, each have a shift that is fitted to measured formation enthalpies.", "A label such as Sr1 counts that element's sites, in the structure's order.", "The formation energy is relative to fcc Sr (ferromagnetic in r²SCAN, unlike the real metal; the moments lower that metal by about 8 meV per Sr atom), Ti's fitted energy, V's fitted energy and O₂'s fitted energy.", "Our list of phases has no other structure of this formula, so none was compared.", "Its gap is called direct or indirect in the zone of the magnetic cell, which is twice as large as the crystal's primitive cell and folds its bands.", "In our tests on six oxides and oxyhalides of Ti or V with one d electron, the gap in r²SCAN with a U was 0.1 to 0.7 eV too narrow in three, but about 0.8 too wide in the three whose measured gaps are only 0.1 to 0.2 eV.", "r²SCAN+U can choose the wrong magnetic order, or give one to a crystal that really has none.", "A U can give moments to a compound with one d electron that really has none, as it does the metal SrVO₃, and VO₂, whose ions really pair.", "With a U, an order of the d orbitals can distort a crystal far more than it really does."], "caution": "Some of these results are doubtful; see the notes after them.", "values": {"formation_energy_eV_per_atom": -3.286, "energy_above_hull_meV_per_atom": 3, "band_gap_eV": 0.77, "gap_is_direct": true, "least_direct_gap_eV": 0.77, "density_g_per_cm3": 5.18, "volume_Å3_per_atom": 11.82, "magnetic_order": "antiferromagnetic", "kind_of_order_is_decided_in_this_method": true, "net_moment_μB_per_formula_unit": 0.0, "dimensions_of_bonding": 3, "is_polar": false, "nearest_neighbours_Å": {"V–O": 1.85, "Ti–O": 1.93, "Sr–O": 2.71}, "neighbours": {"Sr1 and Sr2": "12 O at 2.71 to 2.83 Å [SrO₁₂ cuboctahedron]", "Ti": "6 O (3 at 1.93, 2 at 1.97 and 1 at 2.02 Å) [TiO₆ octahedron]", "V": "6 O (2 at 1.85 and 4 at 1.98 Å) [VO₆ octahedron]", "O1 and O2": "2 Ti at 1.93 to 1.97 Å (180° apart) and 4 Sr at 2.75 to 2.77 Å", "O3 and O4": "1 V at 1.85 to 1.98 Å, 1 Ti at 1.93 to 2.02 Å (V–O–Ti 176 to 177°) and 4 Sr at 2.71 to 2.83 Å"}, "shortest_distances_of_other_pairs_Å": {"Sr–Ti": 3.36, "Sr–V": 3.37, "Ti–Ti": 3.85, "Sr–Sr": 3.85, "Ti–V": 3.86}, "lowest_mixture_of_other_formulas": [{"formula": "SrTiO3", "space_group": "I4/mcm", "share_of_atoms": 0.667, "formation_energy_eV_per_atom": -3.459, "structure_is_from": "the Materials Project"}, {"formula": "SrVO3", "space_group": "Cmmm", "share_of_atoms": 0.333, "formation_energy_eV_per_atom": -2.951, "structure_is_by_analogy": true}], "energy_above_that_mixture_meV_per_atom": 3}, "structure": {"cell": {"a": 9.503, "b": 5.532, "c": 6.745, "beta": 90.78}, "sites": [["Sr", "2a", 0, 0, 0], ["Sr", "4i", 0.3334, 0, 0.334], ["Ti", "4i", 0.3347, 0, 0.8319], ["V", "2c", 0, 0, 0.5], ["O", "2b", 0, 0.5, 0], ["O", "4e", 0.25, 0.25, 0], ["O", "4i", 0.1558, 0, 0.6672], ["O", "8j", 0.089, 0.2518, 0.3361]], "relaxed_in": "r²SCAN+U (U = 1.4 eV on Ti and 1 eV on V)", "before_relaxation": {"source": "a calculated one from the Alexandria database", "space_group": "P-3m1", "cell": {"a": 5.573, "c": 6.782}, "sites": [["Sr", "1a", 0, 0, 0], ["Sr", "2d", "1/3", "2/3", 0.3338], ["Ti", "2d", "1/3", "2/3", 0.8318], ["V", "1b", 0, 0, 0.5], ["O", "3e", 0.5, 0, 0], ["O", "6i", 0.1665, 0.8335, 0.6643]]}}, "notes_on_the_results": {"notes": ["A learned potential took the relaxation's first steps, and DFT finished it. Its relaxation looked for no distortion of lower symmetry, except any that an order of spins or orbitals brings. A separate calculation of its harmonic phonons, in the same method, gave an imaginary mode. That may mean that the crystal would distort at 0 K, but in a metal or a magnet it can also be only an error of that calculation. These values are for the structure as given.", "The crystal's relaxation began in space group P-3m1 with 15 atoms in the primitive cell, and didn't keep that symmetry.", "Through its 12 O, Sr1 shares faces with 6 Sr, 6 Ti and 2 V, and corners with 12 Sr. Through its 12 O, Sr2 shares faces with 6 Sr, 5 Ti and 3 V, and corners with 12 Sr. Through its 6 O, Ti shares faces with 8 Sr, and corners with 3 Ti (Ti–O–Ti 180°) and 3 V. Through its 6 O, V shares faces with 8 Sr, and corners with 6 Ti.", "Occupations of the d shells' natural orbitals, out of 1 for each spin, with U = 1.4 eV on Ti and 1 eV on V: Ti, 0.29, 0.28, 0.20, 0.18 × 2 in both spins; V, majority 0.97, 0.36, 0.29, 0.23 × 2 and minority 0.32, 0.28, 0.19 × 2, 0.14.", "The electrons with a U may settle in several states, and this is the lowest that a search found in this cell. The orbitals with a U have less symmetry than the starting structure, and the atoms were free to follow."]}, "run_times": {"relaxation_and_ground_state": ["The learned potential PET-OMat, first guess at the structure, which DFT may not use (15 atoms): 9 s on 4 vCPUs (AMD EPYC).", "r²SCAN+U single point, 5 runs (15 atoms): from 14 s (108 k-points, light settings) to 33 s (4×4×4 k-mesh, spin-polarised) on 4 vCPUs (AMD EPYC), summing to 1.9 min.", "r²SCAN+U single point, 12 runs (spin-polarised): from 8 s (30 atoms, 18 k-points, light settings) to 24 s (30 atoms, 72 k-points, light settings) on 16 vCPUs (AMD EPYC), summing to 3.0 min.", "r²SCAN+U search for the lowest filling of the orbitals, 3 runs (spin-polarised, light settings): from 21 s (30 atoms, 8 k-points) to 4.0 min (15 atoms, 18 k-points) on 4 vCPUs (AMD EPYC), summing to 6.5 min.", "r²SCAN+U relaxation, 6 runs (spin-polarised): from 20 s (15 atoms, 108 k-points, 5 steps) to 64 s (30 atoms, 128 k-points, 5 steps) on 16 vCPUs (AMD EPYC), summing to 3.1 min.", "r²SCAN+U single point with band energies, 3 runs (30 atoms, 128 k-points, spin-polarised): from 43 s (bands at 30 k-points) to 2.0 min (bands at 218 k-points) on 16 vCPUs (AMD EPYC), summing to 3.8 min.", "Together these used 3.2 vCPU-hours."]}}